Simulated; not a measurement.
{"material": "amorphous SiO₂/largely crystalline HfO₂ with an oxide layer of 50% Ba and 50% Pa", "family": "dipole layers between amorphous silica and largely crystalline hafnia", "design": {"dopant": "Ba", "codopant": "Pa", "share": 50}, "added_cations_1e14_per_cm2": {"Ba": 3.63, "Pa": 3.63}, "method": "Learned potentials made this structure. NEP89 quenched the two films, and PET-MAD relaxed them, and then, with every mass set to 25 u, melted the middle of the stack at 5000 K, held it at 3200 K for 4.5 ps, cooled it to 1400 K in 9 ps and then to 100 K, and relaxed it. r²SCAN at 500 eV (PAW, Γ point, dipole correction) then relaxed it for up to 12 steps, towards 0.12 eV/Å. Atoms tagged 0 stayed where the potentials put them, and those tagged 2 moved as one body. The undoped stacks' and crystalline oxides' values were calculated beforehand in the DFT code, with the same PAW files. A threshold shift is the vacuum step of a blank, which is the same stack with a layer of HfO₂, less this stack's.", "check_against_measurements": "This method missed its check: for six elements, differences between mean shifts were 0.32 V off, where 0.25 was allowed and predicting no change gives 0.44. That supports a large change's direction, and not its size. The other quantities are unchecked. No measured shift was compared for Ba. No measured shift was compared for Pa.", "limits": "There is no silicon channel, gate metal or fixed charge, and the layer was put at the interface by hand. The potentials have no explicit long-range electrostatics. PET-MAD's energies favour large dipoles more than r²SCAN's do, so it probably exaggerates differences between layers. The slab's free faces can set its gap. The melt's height is fixed by an assumed volume for each oxide, which the added thickness mostly repeats.", "note": "This is one small glass. Its step scatters from glass to glass by 0.6 to 1.2 V, depending on the layer, so only the mean of many is a prediction. A state's shares are as the DFT code divides it among the atoms, and another division would give other shares.", "zero_of_the_shifts": "The blank only adds HfO₂ to HfO₂, which should shift nothing, yet its vacuum step lies 0.26 ± 0.05 V from that of the stack with no layer, for an unknown cause. So the zero of these shifts is unsure by about that much, and those from the blank were mostly more negative than the measured ones.", "threshold_shift_of_all_cells_V": {"mean": -0.665, "standard_error": 0.073, "cells": 128, "mean_from_the_stack_with_no_layer": -0.401}, "r2SCAN": {"vacuum_step_hafnia_less_silica_eV": -0.311, "slab_gap_eV": 3.202, "highest_filled_state_shares": {"O": 0.92, "Si": 0.0, "Hf": 0.03, "Pa": 0.04, "Ba": 0.0}, "lowest_empty_state_shares": {"O": 0.13, "Si": 0.0, "Hf": 0.02, "Pa": 0.85, "Ba": 0.0}, "threshold_shift_V": -1.688, "largest_force_left_eV_per_angstrom": 0.125, "dopants": {"Ba": {"effective_coordination_number": 6.44, "oxygen_bond_angstrom": 2.791, "share_of_its_oxygens_on_Si": 0.41, "share_of_its_oxygens_on_Hf": 0.36}, "Pa": {"effective_coordination_number": 5.37, "oxygen_bond_angstrom": 2.175, "share_of_its_oxygens_on_Si": 0.05, "share_of_its_oxygens_on_Hf": 0.7}}, "Si_O_Si_bridges": 46, "oxygens_on_one_Si": 4, "O_O_bonds": 0}, "HSE06_on_that_structure": {"vacuum_step_hafnia_less_silica_eV": -0.377, "slab_gap_eV": 4.647}, "structure_from_the_learned_potentials": {"cell_angstrom": [10.5, 10.5, 30.0], "elements": "O O O O Si O O Si O O O Si O O Si O O Si O O O O O O O O O O Si O Si O Si O O Si O Si O O O O Si O Si O O Si O O Si Si Si O O Si O O O O O Si Si O Si Si O Si Si Si O O O O O O O O O O O Hf Hf O Hf Hf O O O O O O O O O O O O O Hf O Hf O Hf O O O Hf O O O O Hf O O O O O Hf O Hf O Hf Hf Hf Hf Hf Hf Hf Hf O O O Hf Hf O O Hf O O O Hf O Hf Pa O Ba O O O Ba O Ba O Ba O Pa O O O O O Pa O O Pa", "tags": "1011110101001111001100110100100110001000100101010101011100000001010010011121111122212121112221212222221212111222111122121121111121221222222211121111111111111111111111", "positions_angstrom": [[1.165, 1.858, 10.139], [8.316, 8.392, 5.581], [4.282, 4.096, 12.251], [0.969, 0.18, 12.16], [1.007, 1.79, 11.767], [8.587, 4.548, 12.612], [6.318, 6.711, 5.402], [3.354, 3.334, 13.413], [1.421, 1.264, 5.656], [6.366, 0.278, 13.003], [6.534, 1.057, 6.081], [5.37, 5.598, 6.094], [4.778, 9.113, 10.341], [4.358, 5.09, 9.726], [9.11, 7.56, 10.938], [10.103, 2.481, 12.216], [9.181, 1.003, 5.722], [1.27, 0.757, 8.953], [2.65, 4.485, 14.245], [7.44, 2.358, 11.653], [0.269, 9.429, 5.857], [5.67, 9.144, 5.889], [8.246, 7.159, 12.249], [3.197, 7.381, 9.303], [2.613, 5.385, 7.697], [6.427, 5.357, 11.44], [7.86, 4.992, 8.258], [8.038, 2.604, 7.439], [4.81, 5.268, 11.285], [3.978, 0.631, 5.857], [2.709, 4.539, 6.313], [9.427, 6.23, 10.114], [3.716, 7.979, 10.727], [3.137, 3.019, 6.61], [5.168, 0.045, 8.154], [8.206, 8.943, 8.481], [1.201, 9.808, 9.681], [0.126, 0.5, 6.239], [1.202, 4.577, 5.72], [2.591, 0.856, 8.026], [2.262, 2.407, 12.54], [9.595, 8.329, 7.902], [6.825, 8.054, 6.163], [4.265, 6.783, 11.672], [2.78, 1.459, 6.525], [6.911, 0.165, 10.281], [8.992, 4.563, 5.919], [7.431, 5.758, 12.675], [10.44, 6.802, 5.928], [4.205, 2.297, 14.355], [10.389, 5.257, 6.401], [1.115, 9.35, 11.222], [3.793, 6.082, 8.537], [10.444, 8.295, 11.504], [9.203, 3.68, 10.11], [6.449, 1.051, 11.625], [3.939, 5.173, 5.425], [8.042, 10.459, 7.915], [7.034, 8.044, 7.792], [0.086, 0.824, 7.852], [4.993, 6.322, 7.494], [9.786, 8.22, 6.287], [7.77, 4.099, 6.908], [8.301, 8.626, 10.051], [9.235, 4.966, 9.128], [5.366, 0.016, 9.767], [6.305, 4.276, 6.25], [5.329, 0.082, 6.531], [8.778, 3.252, 11.619], [7.97, 1.132, 6.804], [10.423, 5.112, 8.036], [2.541, 8.682, 11.626], [7.133, 7.169, 20.572], [9.84, 3.563, 20.84], [5.726, 7.13, 24.544], [9.856, 5.394, 18.957], [1.344, 9.833, 15.874], [4.364, 8.919, 19.168], [1.793, 7.232, 20.537], [4.612, 3.63, 20.893], [8.488, 1.878, 22.782], [1.768, 8.875, 24.17], [4.354, 0.126, 23.071], [9.196, 0.094, 16.664], [9.602, 3.628, 23.071], [6.048, 5.368, 20.427], [5.766, 5.373, 22.588], [1.836, 3.567, 20.584], [7.082, 1.9, 18.532], [4.62, 7.081, 20.934], [8.168, 7.124, 24.596], [2.916, 0.126, 24.595], [3.239, 5.376, 22.783], [3.677, 3.42, 17.146], [0.475, 7.128, 24.542], [1.88, 1.778, 18.701], [5.726, 3.626, 24.546], [0.518, 8.874, 22.585], [2.916, 3.626, 24.598], [1.768, 5.376, 24.17], [8.167, 0.125, 24.594], [7.02, 8.875, 24.172], [5.138, 8.487, 15.295], [1.768, 1.874, 24.17], [9.814, 7.133, 20.836], [0.516, 5.376, 22.584], [6.47, 0.092, 16.741], [0.453, 8.999, 20.466], [4.505, 1.85, 19.049], [3.239, 1.877, 22.782], [8.49, 8.875, 22.781], [8.488, 5.377, 22.78], [8.626, 7.119, 19.016], [9.888, 0.171, 21.07], [9.691, 1.511, 18.899], [1.636, 9.201, 18.677], [8.167, 3.627, 24.598], [5.766, 1.868, 22.588], [3.335, 6.99, 19.272], [0.516, 1.867, 22.586], [3.308, 3.681, 19.165], [4.587, 0.167, 20.955], [7.019, 1.874, 24.172], [5.968, 8.835, 20.482], [5.099, 9.059, 17.129], [0.718, 5.354, 20.436], [0.557, 1.826, 20.48], [5.985, 1.841, 20.454], [4.353, 3.627, 23.074], [3.194, 0.183, 19.31], [2.916, 7.125, 24.596], [5.767, 8.874, 22.588], [2.08, 5.384, 18.82], [9.604, 0.127, 23.069], [7.019, 5.376, 24.172], [3.239, 8.876, 22.781], [0.476, 3.628, 24.54], [4.354, 7.128, 23.071], [5.726, 0.127, 24.544], [0.475, 0.126, 24.542], [6.852, 8.598, 18.359], [8.005, 10.476, 18.303], [7.135, 3.586, 20.491], [9.604, 7.126, 23.069], [1.099, 7.962, 16.819], [6.804, 6.082, 14.076], [3.274, 10.332, 14.089], [1.084, 2.076, 15.265], [9.353, 9.08, 19.147], [9.674, 3.3, 16.958], [7.458, 8.95, 14.404], [9.585, 7.362, 17.18], [0.177, 4.526, 14.824], [7.313, 5.459, 18.677], [4.618, 5.659, 15.556], [6.397, 3.494, 16.348], [5.179, 2.044, 16.64], [4.607, 5.368, 19.0], [3.43, 7.512, 17.272], [7.054, 0.047, 20.258], [4.912, 1.214, 10.844], [3.837, 0.161, 17.106], [0.446, 1.25, 16.878], [1.848, 0.152, 20.753], [1.201, 6.917, 15.195], [8.538, 3.603, 18.674]]}, "structure_after_r2SCAN": {"cell_angstrom": [10.5, 10.5, 30.0], "elements": "O O O O Si O O Si O O O Si O O Si O O Si O O O O O O O O O O Si O Si O Si O O Si O Si O O O O Si O Si O O Si O O Si Si Si O O Si O O O O O Si Si O Si Si O Si Si Si O O O O O O O O O O O Hf Hf O Hf Hf O O O O O O O O O O O O O Hf O Hf O Hf O O O Hf O O O O Hf O O O O O Hf O Hf O Hf Hf Hf Hf Hf Hf Hf Hf O O O Hf Hf O O Hf O O O Hf O Hf Pa O Ba O O O Ba O Ba O Ba O Pa O O O O O Pa O O Pa", "tags": "1011110101001111001100110100100110001000100101010101011100000001010010011121111122212121112221212222221212111222111122121121111121221222222211121111111111111111111111", "positions_angstrom": [[1.126, 1.883, 10.096], [8.316, 8.392, 5.581], [4.271, 4.161, 12.155], [1.01, 0.222, 12.116], [0.943, 1.833, 11.721], [8.598, 4.584, 12.581], [6.318, 6.711, 5.402], [3.187, 3.587, 13.27], [1.421, 1.264, 5.656], [6.194, 0.423, 12.967], [6.534, 1.057, 6.081], [5.37, 5.598, 6.094], [4.77, 9.165, 10.348], [4.383, 5.096, 9.688], [9.11, 7.582, 10.914], [9.979, 2.373, 12.143], [9.181, 1.003, 5.722], [1.27, 0.757, 8.953], [2.515, 4.858, 13.932], [7.334, 2.479, 11.619], [0.269, 9.429, 5.857], [5.67, 9.144, 5.889], [8.265, 7.176, 12.228], [3.214, 7.399, 9.28], [2.613, 5.385, 7.697], [6.465, 5.387, 11.368], [7.86, 4.992, 8.258], [8.038, 2.604, 7.439], [4.849, 5.317, 11.227], [3.978, 0.631, 5.857], [2.709, 4.539, 6.313], [9.414, 6.255, 10.081], [3.726, 8.007, 10.699], [3.137, 3.019, 6.61], [5.168, 0.045, 8.154], [8.206, 8.943, 8.481], [1.222, 9.809, 9.667], [0.126, 0.5, 6.239], [1.202, 4.577, 5.72], [2.591, 0.856, 8.026], [2.181, 2.564, 12.41], [9.595, 8.329, 7.902], [6.825, 8.054, 6.163], [4.328, 6.831, 11.621], [2.78, 1.459, 6.525], [6.887, 0.243, 10.294], [8.992, 4.563, 5.919], [7.431, 5.786, 12.629], [10.44, 6.802, 5.928], [4.051, 2.583, 14.233], [10.389, 5.257, 6.401], [1.125, 9.365, 11.214], [3.793, 6.082, 8.537], [10.45, 8.313, 11.442], [9.202, 3.691, 10.104], [6.365, 1.168, 11.588], [3.939, 5.173, 5.425], [8.042, 10.459, 7.915], [7.034, 8.044, 7.792], [0.086, 0.824, 7.852], [4.993, 6.322, 7.494], [9.786, 8.22, 6.287], [7.77, 4.099, 6.908], [8.272, 8.654, 10.053], [9.235, 4.966, 9.128], [5.352, 0.057, 9.758], [6.305, 4.276, 6.25], [5.329, 0.082, 6.531], [8.734, 3.272, 11.602], [7.97, 1.132, 6.804], [10.423, 5.112, 8.036], [2.543, 8.68, 11.601], [6.68, 7.515, 20.107], [9.351, 3.915, 20.277], [5.243, 7.491, 24.001], [9.353, 5.721, 18.405], [1.126, 10.606, 15.44], [3.943, 9.261, 18.632], [1.297, 7.596, 19.932], [4.13, 4.027, 20.36], [8.005, 2.24, 22.239], [1.285, 9.237, 23.628], [3.872, 0.488, 22.528], [9.055, 0.172, 16.226], [9.119, 3.99, 22.528], [5.544, 5.757, 19.9], [5.284, 5.735, 22.045], [1.362, 3.915, 20.092], [6.667, 2.155, 18.091], [4.125, 7.439, 20.38], [7.685, 7.486, 24.054], [2.433, 0.488, 24.052], [2.756, 5.738, 22.24], [3.447, 3.779, 16.706], [-0.008, 7.49, 24.0], [1.475, 2.184, 18.171], [5.243, 3.987, 24.003], [0.035, 9.236, 22.043], [2.433, 3.987, 24.056], [1.285, 5.737, 23.628], [7.684, 0.487, 24.052], [6.537, 9.237, 23.629], [4.988, 8.645, 14.948], [1.286, 2.236, 23.628], [9.35, 7.463, 20.32], [0.034, 5.738, 22.042], [6.226, 0.387, 16.303], [0.048, 9.37, 19.954], [4.101, 2.198, 18.567], [2.756, 2.239, 22.239], [8.007, 9.237, 22.239], [8.005, 5.739, 22.238], [8.177, 7.452, 18.526], [9.417, 0.545, 20.498], [9.252, 1.9, 18.281], [1.216, 9.656, 18.176], [7.684, 3.989, 24.055], [5.283, 2.23, 22.046], [2.827, 7.35, 18.661], [0.033, 2.229, 22.044], [2.856, 4.036, 18.682], [4.14, 0.512, 20.418], [6.536, 2.236, 23.63], [5.518, 9.156, 19.987], [4.801, 9.394, 16.703], [0.219, 5.69, 19.891], [0.082, 2.21, 19.938], [5.574, 2.149, 19.963], [3.87, 3.989, 22.532], [2.756, 0.547, 18.794], [2.433, 7.487, 24.053], [5.284, 9.236, 22.045], [1.61, 5.676, 18.301], [9.122, 0.489, 22.526], [6.536, 5.738, 23.63], [2.756, 9.238, 22.238], [-0.007, 3.99, 23.998], [3.871, 7.49, 22.529], [5.243, 0.489, 24.001], [-0.008, 0.488, 24.0], [6.501, 8.9, 17.884], [7.718, 10.813, 17.854], [6.622, 3.961, 19.882], [9.122, 7.488, 22.526], [0.429, 8.801, 16.257], [6.777, 6.117, 14.009], [3.456, 10.557, 13.681], [0.726, 2.812, 14.808], [9.006, 9.37, 18.615], [9.252, 3.693, 16.405], [7.468, 8.998, 14.36], [9.106, 7.681, 16.614], [0.039, 5.306, 14.662], [6.822, 5.886, 18.169], [4.508, 5.959, 15.404], [6.279, 3.899, 16.308], [4.952, 2.374, 16.36], [4.143, 5.775, 18.42], [2.841, 7.937, 16.717], [6.633, 0.343, 19.767], [4.847, 1.281, 10.767], [3.624, 0.532, 16.597], [0.047, 1.849, 16.298], [1.415, 0.548, 20.244], [0.453, 7.945, 14.518], [7.956, 4.006, 18.052]]}, "run_times": ["melt and quench of 2 cells with the learned potential PET-MAD, 64 runs (166 atoms): 2,533 to 7,048 s each on 4 vCPUs (AMD EPYC, Intel Xeon).", "r²SCAN relaxation, 128 runs (166 atoms): 292 to 1,799 s each on 16 vCPUs (AMD EPYC, Intel Xeon).", "HSE06 single point, 4 runs (166 atoms): 450 to 884 s each on 16 vCPUs (AMD EPYC, Intel Xeon)."]}